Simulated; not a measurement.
{"fragment": "H", "formula": "H", "face": "η₂-CuAl(001)", "about": "Part of a network of reactions for the thermal atomic layer deposition of CuAl on itself. The slab was cut from the crystal at rev-vdW-DF2's lattice (a = 12.064, b = 4.085, c = 6.914 Å), and is 11.3 Å thick, with its lowest 70% of atoms held and Al and Cu outermost. That cell is monoclinic, with β = 124.9°. In rev-vdW-DF2 it had the lowest surface energy of 43 endings of 6 low-index faces that aren't polar, each in its smallest cell, at chemical potentials midway between those of the film's equilibria with its two neighbouring solids. In rev-vdW-DF2's tests of this slab with Cl, CO and an adatom, a finer k-mesh than the energies' moved an energy of adsorption by up to 0.02 eV (1.6%), a wider cell (where the site was the same) by 0.01 eV (1.1%), and more held layers by 0.05 eV (3.6%), where the percentages are of those energies' mean size. The film is taken to be this form of the crystal, though it may grow in another, or be amorphous.", "method": "Plane-wave PAW DFT. rev-vdW-DF2 made the structures and vibrations, from starts that learned potentials proposed, and r²SCAN+rVV10, optB88-vdW and RPBE are single points on those structures. optB88-vdW is close kin to rev-vdW-DF2, so their agreement shows little, and RPBE has no dispersion, so it binds large fragments too weakly. A star marks what is adsorbed. Each fragment is alone in its cell on a clean face, where a film that grows is crowded and rough. Energies are electronic, with no zero-point energy unless they say so. The slab is Al60Cu55, with its lowest 80 atoms held, in a cell of 1.23 nm² by 27.5 Å, with a dipole correction. Its k-mesh is 2×2 shifted for structures and 3×3 shifted for energies, which are extrapolated from a Gaussian smearing of 0.2 eV. Each energy had a search for lower electronic states. rev-vdW-DF2's also tested for a magnet, and the other methods have spin only where it found one. Free molecules and solids were relaxed in rev-vdW-DF2 too, in cells and meshes of their own, and each method has one cutoff for them and the slab. Atoms count as bonded within 1.22 times the sum of their covalent radii plus 0.1 Å, and hollows of different stacking aren't told apart. Wavenumbers are with the slab held still, so by the reduced mass the stretch of a bond to one of its atoms is too low, by up to about half where that atom is much the lighter.", "search": "The learned potential PET-MAD relaxed 32 starts, which were made by docking it at random sites. Another learned potential relaxed 48 more starts. DFT relaxed 2 of the proposed structures.", "known_errors": ["Against 9 binding energies of H, O and small molecules on Ru, Rh and Ir, derived from measurements, the mean absolute error was 0.33 eV (29% of the mean size) in rev-vdW-DF2, 0.49 (43%) in r²SCAN+rVV10, 0.33 (29%) in optB88-vdW and 0.29 (25%) in RPBE. In rev-vdW-DF2, all of them were too strong. RPBE's error is mostly that of NH₃ and two alkanes, which it binds too weakly or not at all. In rev-vdW-DF2, 7 differences between them of over 0.2 eV (0.61 on average) were 25% off, and 100% had the right sign. So rev-vdW-DF2 missed our pass mark (0.2 eV and 25%, with differences under 50% off and 85% right in sign). Trends between faces are barely tested. No measured case had a halogen, a precursor or a large ligand, or was on Mo or a compound.", "A random 75 early fragments were searched again, about three times as hard and from another seed. In rev-vdW-DF2 that found a state over 0.1 eV lower (3% of a mean formation energy) in 6 of them, by at most 0.8 eV. The larger ones among them had had about 50 to 65 starts on PET-MAD, where later ones have 112."], "formation_energy_eV": {"reaction": "0.5 H2(g) → H*", "rev-vdW-DF2": -0.21, "r²SCAN+rVV10": -0.19, "optB88-vdW": -0.26, "RPBE": -0.12, "range": "0.14 eV, 72% of their mean size (0.07 eV without RPBE)", "signs": "agree"}, "in_rev-vdW-DF2": {"bonded": "H to 1 Al", "bonds_to_the_slab_Å": {"H1–Al(s)": [1.6]}, "bader_charge_e": -0.71, "work_function_eV": {"clean": 4.09, "with_it": 4.33}, "largest_move_of_a_slab_atom_Å": 0.37, "wavenumbers_cm-1": "438 439 1761", "poses_and_their_eV_above_it_on_the_structures_mesh": [["H to 1 Al", 0.0], ["H to 1 Al and 1 Cu", 0.34]], "structure_Å": "H1 0.00 0.00 1.83; Al(s) -0.30 -0.50 0.34"}, "run_times": ["a search for a fragment's poses with the learned potential PET-MAD (116 atoms): 161 s on 16 vCPUs (Intel Xeon).", "relaxations with a learned potential, and not DFT (116 atoms): 5 s on one shared H100.", "rev-vdW-DF2 relaxation of a slab, 3 runs (115 to 116 atoms): 109 to 223 s each on 16 vCPUs (Intel Xeon).", "rev-vdW-DF2 single point on a slab, with a search for lower electronic states, 3 runs (115 to 116 atoms): 61 to 696 s each on 16 vCPUs (AMD EPYC, Intel Xeon).", "r²SCAN+rVV10 single point on a slab, with a search for lower electronic states, 2 runs (115 to 116 atoms): 171 to 391 s each on 16 vCPUs (AMD EPYC, Intel Xeon).", "optB88-vdW single point on a slab, with a search for lower electronic states, 2 runs (115 to 116 atoms): 79 to 266 s each on 16 vCPUs (AMD EPYC, Intel Xeon).", "RPBE single point on a slab, with a search for lower electronic states, 2 runs (115 to 116 atoms): 43 to 83 s each on 16 vCPUs (AMD EPYC, Intel Xeon).", "rev-vdW-DF2 force constants of an adsorbate by finite differences in the DFT code (116 atoms): 213 s on 16 vCPUs (AMD EPYC)."]}